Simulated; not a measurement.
{"step": "N• + H₂ → N–H + H", "site": "a dangling bond on N, backed by two Si", "place": "0.3 Å into the amorphous SiO₂ from interface 2, Si(110) under nitrided SiO₂", "stack": "nitrided SiO₂ on Si(110)", "series": ["the step X• + H₂ → X–H + H (X is the site's own atom), at the dangling bonds in a stack of nitrided SiO₂ on Si(110)", "X• + H₂ → X–H + H (X is the site's own atom), at the dangling bond that H131 leaves in a stack of nitrided SiO₂ on Si(110), and in stacks of the same bonding, by the channel's share of Ge"], "model": "The clean cell has 235 atoms and is 10.9 × 11.5 Å in the plane. It repeats 19 Å of Si and 13 Å of amorphous SiO₂, with no vacuum. In the plane the Si has r²SCAN's lattice constant (a = 5.444 Å). The film is one small, fully bonded network of about 2.3 g/cm³, which stands in for the glass. It has five N atoms near interface 1 and three near interface 2, but its band edges and permittivity are taken as the pure oxide's. The channel's atoms with one, two and three bonds to O or N number 11, 0 and 0 at interface 1, and 10, 0 and 1 at interface 2. The cell is one of 48 networks that were annealed by switching bonds under a model of springs, with four H atoms on chosen sorts of site. The learned potential PET-MAD relaxed the lowest, and r²SCAN chose among eight for a low energy, a clean gap, a small field in the channel and a usual density. The cell was aged until 47 anneals and pushes with PET-MAD proposed nothing that r²SCAN put 0.01 eV lower. r²SCAN then relaxed its atoms and its period. A real interface has many local structures, and this is only one.", "method": "Plane-wave PAW DFT in our DFT code, with waves that fade out about a cutoff of 510 eV and end at 561, the one k-point (¼, ¼, ¼) and 0.01 eV of Gaussian smearing. A model of springs sketched routes for this step, with its possible partners and the sides from which they meet. A learned potential followed those, and proposed 2 routes. The meta-GGA r²SCAN took a single point at each one's top, and relaxed the ends of the lowest 1, with all atoms free in a fixed lattice. It ran a climbing-image nudged elastic band of five inner images on 1 of them. The screened hybrid HSE06 then relaxed that route's ends and band again. The values in the double range-separated hybrid HISS and the long-range corrected hybrid LC-ωPBE are single points on HSE06's structures. The values in r²SCAN+rVV10 and the GGA RPBE are single points on r²SCAN's structures. The periodic images of each stage's fitted dipole are removed by this study's own model of layered dielectrics. Every functional's start, top and end were solved with a search for lower electronic states. This is one step at one site of one model, and another mechanism can be lower. The energies have no vibrations, tunnelling or temperature.", "known_errors": "Against 10 measured activation energies of H₂'s reaction with dangling bonds and of the H's loss, with zero-point terms, HSE06 was 0.35 eV off on average (16% of their size). That missed our marks, but beat predicting no change between like cases. The others' mean misses were: HISS 0.36 eV (17%), r²SCAN 0.39 eV (18%). At the Si and Ge of a channel, its barriers counted from H₂ in the gas were on average 0.33 eV too low (21%), and its energies to free an H atom 0.48 eV too high (18%). Some of the measured barriers count from H₂ dissolved in the oxide, which could move that first error by 0.1 eV (6%) either way. Those are all in Si, SiGe, SiC or SiO₂, and no other material's, passivant's or step's energy was checked. In 162 cases drawn at random, a wider search from another seed found a top over 0.1 eV lower in r²SCAN for 11, by up to 1.05 eV (65% of its barrier). In 124 cases, VASP's r²SCAN barrier on the same structures differed by 0.01 eV on average (0.9%). A site alone was relaxed once from the clean stack's structure, with no search for lower forms. ", "notes": ["In HSE06 and r²SCAN the H that is given off ends bonded to Si1, and not as a free atom."], "conventions": "The reaction energy is the end's less the start's. Each is this route's own local minimum, with the reactants or the products side by side, and their lowest form can lie well under it. Atoms keep their numbers in the clean stack, but for added ones and the site's own H, which follow those, and z runs across the layers. Each near atom is given in one periodic image, so a bond may cross the cell's edge. An IAO charge is an atom's charge in our DFT code's intrinsic atomic orbitals.", "bonds_in_HSE06": {"broken": ["Si1–Si3", "H236–H237"], "formed": ["Si1–H237", "N130–H236"]}, "barrier_eV": {"HSE06": 0.55, "HISS": 0.54, "LC-ωPBE": 0.54, "r²SCAN": 0.61, "r²SCAN+rVV10": 0.61, "RPBE": 0.72}, "reverse_barrier_eV": {"HSE06": 1.64, "HISS": 1.68, "LC-ωPBE": 1.73, "r²SCAN": 1.53, "r²SCAN+rVV10": 1.52, "RPBE": 1.72}, "reaction_energy_eV": {"HSE06": -1.09, "HISS": -1.13, "LC-ωPBE": -1.2, "r²SCAN": -0.92, "r²SCAN+rVV10": -0.9, "RPBE": -1.0}, "agreement_of_the_functionals": {"spread_of_the_barrier": "0.18 eV, or 33% of HSE06's barrier", "all_give_the_reaction_energy_one_sign": true}, "paths": {"HSE06": {"distance_along_it_angstrom": [0.0, 0.29, 1.85, 3.01, 4.26, 5.45, 6.71], "uncorrected_energy_eV": [0.0, 0.0, 0.55, -0.1, -0.63, -0.94, -1.09], "lengths_angstrom": {"Si1–Si3": [2.36, 2.35, 2.35, 2.35, 2.33, 2.4, 2.72], "Si1–H237": [2.82, 2.88, 3.53, 3.19, 2.59, 1.77, 1.5], "N130–H236": [2.87, 2.76, 1.32, 1.01, 1.02, 1.02, 1.02], "H236–H237": [0.74, 0.74, 0.88, 2.24, 2.48, 3.09, 2.91]}}, "r²SCAN": {"distance_along_it_angstrom": [0.0, 0.94, 1.83, 2.95, 4.23, 5.55, 6.72], "uncorrected_energy_eV": [0.0, 0.09, 0.61, 0.06, -0.53, -0.8, -0.92], "lengths_angstrom": {"Si1–Si3": [2.36, 2.35, 2.35, 2.35, 2.34, 2.4, 2.7], "Si1–H237": [2.86, 3.3, 3.49, 3.19, 2.6, 1.74, 1.51], "N130–H236": [2.79, 2.28, 1.3, 1.02, 1.02, 1.02, 1.02], "H236–H237": [0.74, 0.74, 0.9, 2.2, 2.44, 3.09, 2.93]}}}, "hydrogen's_vibrations_in_r²SCAN": {"moving_atoms_with_all_others_held": ["H236", "H237"], "harmonic_modes_per_cm": {"start": [108, 187, 374, 438, 573, 4415], "top": ["1188i", 381, 406, 861, 1137, 1798], "end": [479, 564, 883, 1185, 1996, 3317]}, "zero_point_energy_to_add_eV": {"barrier": {"H": -0.094, "D": -0.066}, "reverse_barrier": {"H": -0.238, "D": -0.168}, "reaction_energy": {"H": 0.144, "D": 0.102}}}, "rates": {"about": "Estimates as (kT/h) exp(−barrier/kT), with any zero-point term above, and with no entropy or tunnelling. They are for atoms that already lie as at that end, so the supply of a reactant isn't in them. A barrier under 0.15 eV has none, nor has a path with no top between its ends, or an end that is held or that lies over a dip. The isotope ratio is from the harmonic partition functions of the modes above. An error of 0.1 eV is a factor of 18 at 125 °C, and of 6 at 400 °C.", "forward at 125 °C": {"log10_per_second": {"HSE06": 7.1, "HISS": 7.3, "LC-ωPBE": 7.3, "r²SCAN": 6.4, "r²SCAN+rVV10": 6.4, "RPBE": 5.0}, "spread_in_decades": 2.3, "rate_over_that_with_D_for_every_moving_H": 3.9}, "forward at 400 °C": {"log10_per_second": {"HSE06": 9.7, "HISS": 9.8, "LC-ωPBE": 9.8, "r²SCAN": 9.3, "r²SCAN+rVV10": 9.3, "RPBE": 8.5}, "spread_in_decades": 1.3, "rate_over_that_with_D_for_every_moving_H": 2.6}, "reverse at 125 °C": {"log10_per_second": {"HSE06": -4.8, "HISS": -5.3, "LC-ωPBE": -6.0, "r²SCAN": -3.4, "r²SCAN+rVV10": -3.3, "RPBE": -5.8}, "spread_in_decades": 2.7, "rate_over_that_with_D_for_every_moving_H": 7.0}, "reverse at 400 °C": {"log10_per_second": {"HSE06": 2.7, "HISS": 2.4, "LC-ωPBE": 2.0, "r²SCAN": 3.5, "r²SCAN+rVV10": 3.5, "RPBE": 2.1}, "spread_in_decades": 1.5, "rate_over_that_with_D_for_every_moving_H": 3.1}}, "electrons_in_HSE06": {"gap of Si, eV": 1.13, "start": {"iao_charges": {"H236": 0.03, "H237": -0.02, "N130": -0.93}, "hirshfeld_spins": {"N130": 0.45, "Si14": 0.14, "Si3": 0.1, "Si29": 0.07}, "localised orbitals over the valence edge of Si": [{"eV": 0.59, "spin": "down", "filling": 0.0, "largest_shares": {"N130": 0.37, "Si14": 0.13, "Si3": 0.09, "Si29": 0.07}}]}, "top": {"iao_charges": {"H236": 0.12, "H237": 0.03, "N130": -0.9}, "hirshfeld_spins": {"N130": 0.42, "H237": 0.28, "H236": 0.07}, "localised orbitals over the valence edge of Si": [{"eV": 1.12, "spin": "down", "filling": 0.0, "largest_shares": {"N130": 0.33, "H237": 0.28, "H236": 0.09}}]}, "end": {"iao_charges": {"H236": 0.33, "H237": -0.11, "N130": -1.03}, "hirshfeld_spins": {"Si3": 0.35, "Si1": 0.13, "Si14": 0.08}, "localised orbitals over the valence edge of Si": [{"eV": 0.09, "spin": "up", "filling": 1.0, "largest_shares": {"Si3": 0.25, "Si14": 0.08, "Si1": 0.07, "H237": 0.06}}]}}, "ends_in_HSE06": {"start": [{"atom": "H236", "bonds_angstrom": {"H237": 0.743}}, {"atom": "H237", "bonds_angstrom": {"H236": 0.743}}, {"atom": "N130", "bonds_angstrom": {"Si3": 1.674, "Si160": 1.689}, "bond_angles_degrees": [130.1]}], "end": [{"atom": "H236", "bonds_angstrom": {"N130": 1.017}}, {"atom": "H237", "bonds_angstrom": {"Si1": 1.504}}, {"atom": "N130", "bonds_angstrom": {"H236": 1.017, "Si160": 1.695, "Si3": 1.705}, "bond_angles_degrees": [108.5, 115.3, 135.5]}]}, "near_atoms_in_HSE06_angstrom": {"start": {"H237": [-0.85, 0.27, 0.54], "H236": [-0.37, -0.18, 0.19], "N130": [1.86, 0.21, 1.95], "O221": [-0.58, -1.54, -1.54], "O180": [2.4, 1.04, -0.49], "O232": [1.74, -2.12, -0.42], "O171": [0.05, 2.49, -1.22], "O191": [-1.67, 0.73, -2.24], "Si160": [2.35, 1.55, 1.05], "Si3": [0.43, -0.07, 2.77], "O199": [-1.78, 2.09, 1.5], "Si149": [0.72, -2.49, -1.63], "Si148": [-1.64, -0.84, -2.55], "Si139": [-1.4, 2.28, -1.89], "O170": [-1.71, -2.47, 1.52], "Si1": [-0.87, 1.9, 2.84], "N129": [1.43, 3.03, 1.02], "Si4": [-0.62, -2.21, 2.74], "O188": [-3.54, 0.88, 0.1], "Si158": [-3.01, 2.35, 0.5], "Si146": [2.79, -3.12, 0.3], "O224": [3.83, 2.0, 1.5], "O194": [3.82, -2.28, 1.21], "Si14": [1.94, -0.17, 4.66], "Si23": [-2.2, 1.76, 4.69]}, "top, those over 0.1 Å from the start": {"H237": [0.0, 0.0, 0.0], "H236": [0.68, -0.06, 0.56], "N130": [1.51, 0.15, 1.56], "O180": [2.44, 1.19, -0.61], "Si160": [2.27, 1.55, 0.95], "Si3": [0.46, -0.09, 2.9], "O199": [-1.69, 1.9, 1.47], "Si158": [-2.95, 2.25, 0.53], "O224": [3.71, 1.78, 1.6]}, "end, those over 0.1 Å from the start": {"H237": [-1.13, 0.71, 1.73], "H236": [1.32, -0.53, 0.77], "N130": [1.39, 0.16, 1.51], "O221": [-0.56, -1.4, -1.44], "O180": [2.47, 1.07, -0.63], "O171": [-0.1, 2.64, -1.14], "Si160": [2.24, 1.5, 0.91], "Si3": [0.5, -0.19, 2.92], "O199": [-2.06, 2.9, 1.53], "Si149": [0.72, -2.36, -1.58], "Si139": [-1.5, 2.37, -1.9], "Si1": [-1.11, 1.98, 2.54], "O188": [-3.45, 1.01, 0.29], "Si158": [-3.2, 2.6, 0.43], "O224": [3.66, 1.71, 1.6], "Si14": [1.96, -0.26, 4.74], "Si23": [-2.18, 1.7, 4.57]}}, "run_times": ["r²SCAN relaxation in our DFT code (235 atoms): 43 s on 16 vCPUs (AMD EPYC).", "r²SCAN single point with a search for lower states in our DFT code, 5 runs (234 to 236 atoms): 89 to 437 s each on 16 vCPUs (AMD EPYC, Intel Xeon).", "sketches of the reaction's routes from a model of springs, 2 runs: 4 to 5 s each on 2 vCPUs (AMD EPYC).", "searches for saddles and their ends with a learned potential, and not DFT, 2 runs (236 atoms): 80 to 116 s each on one shared H100.", "r²SCAN single point in our DFT code, 5 runs (236 atoms): 75 to 165 s each on 16 vCPUs (Intel Xeon).", "r²SCAN relaxation of a reaction's end in our DFT code, 9 runs (234 to 236 atoms): 160 to 430 s each on 16 vCPUs (AMD EPYC, Intel Xeon).", "r²SCAN elastic band in our DFT code, 4 runs (236 atoms): 1,774 to 4,202 s each on 16 vCPUs (AMD EPYC, Intel Xeon).", "HSE06 relaxation in our DFT code (235 atoms): 224 s on 16 vCPUs (AMD EPYC).", "HSE06 single point with a search for lower states in our DFT code, 5 runs (234 to 236 atoms): 28 to 35 s each on one H200.", "HSE06 relaxation of a reaction's end in our DFT code, 3 runs (234 to 236 atoms): 21 to 31 s each on one H200.", "HSE06 elastic band in our DFT code (236 atoms): 236 s on one H200.", "HISS single point with a search for lower states in our DFT code, 4 runs (234 to 236 atoms): 43 to 62 s each on one H200.", "HISS single point with a search for lower states in our DFT code (235 atoms): 48 s on one H100.", "RPBE single point with a search for lower states in our DFT code, 5 runs (234 to 236 atoms): 84 to 220 s each on 16 vCPUs (Intel Xeon).", "r²SCAN+rVV10 single point with a search for lower states in our DFT code, 5 runs (234 to 236 atoms): 78 to 355 s each on 16 vCPUs (AMD EPYC, Intel Xeon).", "LC-ωPBE single point with a search for lower states in our DFT code, 5 runs (234 to 236 atoms): 59 to 96 s each on one H200.", "r²SCAN displacements of hydrogen in our DFT code, 3 runs (236 atoms): 424 to 517 s each on 16 vCPUs (AMD EPYC).", "search of the reaction's routes with the learned potential PET-MAD (236 atoms): 971 s on 16 vCPUs (AMD EPYC)."]}